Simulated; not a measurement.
{"formula": "Sc2RuGe2", "space_group": "C2/m", "property": "relaxed structure and formation energy", "method": {"name": "r²SCAN", "program": "dft", "known_error": "On alloys and other crystals with few anions or none in our tests, it missed measured formation enthalpies by 0.05 eV per atom and volumes by 1.5% on average. Its competing phases and elements may have used any of our builds. Put on one zero, their energies agreed within 0.13 meV per atom in nine of ten, but about one magnetic run in fifty ended in another state."}, "notes": ["A learned potential took the relaxation's first steps, and DFT finished it. No distortion of lower symmetry was looked for, except any that an order of spins or orbitals brings, so the crystal may be unstable against one.", "The hull is built from a list of measured and predicted phases of these elements, in the same method. Most of those were relaxed by a learned potential and then loosely by DFT, which in a few left the potential's cell as it was.", "In our tests the cohesive energies of 22 transition metals missed by 0.4 eV per atom on average, and a compound carries its elements' errors in proportion.", "The states at the Fermi level are averaged over about 0.1 eV.", "A label such as Sc1 counts that element's sites, in the structure's order.", "The formation energy is relative to hcp Sc (ferromagnetic in r²SCAN, unlike the real metal; the moments lower that metal by about 40 meV per Sc atom), hcp Ru and diamond Ge."], "structure": {"cell": {"a": 10.231, "b": 4.137, "c": 9.623, "beta": 117.69}, "sites": [["Sc", "4i", 0.0002, 0, 0.3277], ["Sc", "4i", 0.18, 0, 0.1109], ["Ru", "4i", 0.2719, 0, 0.6321], ["Ge", "4i", 0.3595, 0, 0.4317], ["Ge", "4i", 0.4792, 0, 0.122]], "relaxed_in": "r²SCAN", "before_relaxation": {"source": "a calculated one, made by putting other elements into a structure from the Materials Project or the Crystallography Open Database and relaxing it with the learned potential PET-OMat", "space_group": "C2/m", "cell": {"a": 10.246, "b": 4.15, "c": 9.675, "beta": 117.53}, "sites": [["Sc", "4i", 0.0001, 0, 0.326], ["Sc", "4i", 0.1793, 0, 0.1092], ["Ru", "4i", 0.2751, 0, 0.6333], ["Ge", "4i", 0.3584, 0, 0.4287], ["Ge", "4i", 0.4762, 0, 0.1211]]}}, "values": {"formation_energy_eV_per_atom": -0.827, "energy_above_hull_meV_per_atom": 40, "cohesive_energy_eV_per_atom": 5.25, "band_gap_eV": 0.0, "states_at_fermi_level_per_eV_per_atom": 0.56, "unenhanced_sommerfeld_coefficient_mJ_per_K2_per_mol_of_atoms": 1.31, "density_g_per_cm3": 6.19, "volume_Å3_per_atom": 18.03, "magnetic_order": "none", "dimensions_of_bonding": 3, "is_polar": false, "nearest_neighbours_Å": {"Ru–Ge": 2.39, "Sc–Ge": 2.76}, "neighbours": {"Sc1": "6 Ge (2 at 2.80, 2 at 2.93 and 2 at 2.95 Å), 4 Ru (1 at 2.96, 1 at 2.98 and 2 at 3.00 Å) and 4 Sc (1 at 3.32, 1 at 3.36 and 2 at 3.61 Å) [1 more Ge at 3.33 Å]", "Sc2": "6 Ge at 2.76 to 3.01 Å, 2 Ru at 3.08 Å and 7 Sc at 3.29 to 3.74 Å", "Ru": "4 Ge (2 at 2.39, 1 at 2.48 and 1 at 2.55 Å), 6 Sc at 2.96 to 3.08 Å and 2 Ru at 3.14 Å", "Ge1": "3 Ru (2 at 2.39 and 1 at 2.48 Å), 1 Ge at 2.55 Å and 5 Sc (1 at 2.76, 2 at 2.93 and 2 at 2.95 Å)", "Ge2": "1 Ru at 2.55 Å, 1 Ge at 2.57 Å and 7 Sc at 2.80 to 3.01 Å"}, "lowest_mixture_of_other_formulas": [{"formula": "ScRuGe", "space_group": "P-62m", "share_of_atoms": 0.6, "formation_energy_eV_per_atom": -0.849, "structure_is_from": "the Materials Project"}, {"formula": "ScGe", "space_group": "Cmcm", "share_of_atoms": 0.4, "formation_energy_eV_per_atom": -0.895, "structure_is_from": "the Materials Project"}], "energy_above_that_mixture_meV_per_atom": 40}, "notes_on_the_results": {"notes": ["Another structure of this formula, one from Alexandria in space group P4/mbm, lies 20 meV per atom below the crystal. That structure has a formation energy of −0.847 eV per atom and 17.2 Å³ per atom, and is listed with 10 atoms in its primitive cell. On its own mesh of k-points, that structure's gap is zero in r²SCAN.", "The relaxed crystal is itself among the listed phases, one built by analogy.", "No lower state came from starting with parallel or opposed spins."]}, "run_times": {"relaxation_and_ground_state": ["The learned potential PET-MAD, first guess at the structure, which DFT may not use (10 atoms): 13 s on 4 vCPUs (Intel Xeon).", "r²SCAN single point, 12 runs: from 17 s (10 atoms, 240 k-points, light settings) to 1.9 min (20 atoms, 100 k-points, spin-polarised, light settings) on 4 vCPUs, summing to 7.9 min.", "r²SCAN single point (20 atoms, 120 k-points, spin-polarised, light settings): 30 s on 16 vCPUs (AMD EPYC).", "r²SCAN relaxation (10 atoms, 240 k-points, 6 steps): 16 s on 16 vCPUs (AMD EPYC).", "r²SCAN single point with band energies (10 atoms, 288 k-points, bands at 346 k-points): 78 s on 4 vCPUs (Intel Xeon Platinum 8375C).", "Together these used 50 vCPU-minutes."]}}